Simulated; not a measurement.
{"molecule": "Mo(MeCp)2", "what": "The cross section and rate for the ionisation of bis(methylcyclopentadienyl)molybdenum by electrons, with its polarisability, in the gas", "formula": "C12H14Mo", "ligands": {"MeCp": "methylcyclopentadienyl"}, "about": "Each species is calculated as one molecule in vacuum, in its lowest form found. Molecules are chosen to fill series, and some have never been made.", "series": ["The ions of M(MeCp)2, in the gas", "The ions of MoX2, in the gas"], "method": {"structure": "The lowest form found of the neutral, a triplet, from starts that the learned potential OrbMol-v2 proposed. It was relaxed in ωB97X-D3(BJ), in PySCF.", "cross_section": "The binary-encounter-Bethe (BEB) model of Kim and Rudd (Phys. Rev. A 50, 3954), a formula with no fitted constant, on the binding and kinetic energies of Hartree–Fock orbitals from PySCF 2.15.1. Those are in def2-TZVP. The level with the largest share (100%) of the orbital that ωB97X-D3(BJ)'s ion lacks is moved to ωB97M-V's vertical ionisation energy, as is any that lies above that, and the others keep Hartree–Fock's energies, which are often too deep. The rates depend strongly on those levels, so they're rougher than the peak. It's the total over all the ions that a collision gives, but leaves out excitation followed by autoionisation. Orbitals of like energies are listed together. Atoms beyond Ne have that basis uncontracted, and SBKJC core potentials, after Huo and Kim (Chem. Phys. Lett. 319, 576). Ionisation from those cores is left out.", "on_G₀W₀'s_levels": "The same sum, on ωB97X-D3(BJ)'s orbitals in that basis, with their binding energies from PySCF's G₀W₀ (density-fitted, by analytic continuation), and with no level moved. Each estimates a band of the photoelectron spectrum, without spin–orbit coupling, though beyond about 20 eV a real band often breaks up into satellites. Levels that DFT puts deeper than 40 eV only keep DFT's energies, and are marked so. A level's make-up is Löwdin's, in the free atoms' orbitals. Each spin has levels of its own, which only roughly stand for the ion's multiplets.", "dipole_and_polarisability": "ωB97M-V without its VV10 term, in PySCF, with all electrons in x2c-TZVPPall and diffuse functions. The polarisability is the electronic part alone, from the dipole in small static fields."}, "checks_against_measurements": ["On 1 measured peak cross section of a transition metal's compound, BEB on Hartree–Fock's levels is off by 0.30 Å² (2.0%), but that is too few to judge. BEB on G₀W₀'s levels is off by 9.7%.", "The rates, and the cross sections away from the peak, aren't checked.", "On 23 measured first photoelectron bands of transition metals' compounds (mostly closed shells), G₀W₀ is off by a mean of 0.25 eV (2.6%) and at most 0.7 eV, which passes the limit of 5% that was set beforehand. Their deeper levels aren't checked.", "On 16 measured polarisabilities (of hydrides, halides, three metallocenes and OsO4), ωB97M-V is off by a mean of 0.31 Å³ (3.6%), which passes the limit of 6% that was set beforehand, as do its trends. It had no case like this one, so this counts as unchecked."], "vertical_ionisation_energy_eV": {"ωB97M-V": 5.81, "PBE0-D3(BJ)": 5.74, "r²SCAN-D4": 5.79, "B2GP-PLYP-D3(BJ)": 5.86}, "Hartree–Fock_orbitals_[binding_eV,kinetic_eV,electrons]": [[6.4, 43.4, 1, "moved to the ionisation energy"], [7.9, 46.5, 1], [8.3, 32.4, 2], [8.6, 29.7, 2], [8.7, 46.6, 1], [9.0, 48.9, 1], [9.6, 33.3, 1], [9.9, 33.3, 2], [10.1, 33.3, 1], [13.0, 29.3, 2], [13.5, 35.4, 4], [13.9, 38.2, 4], [14.3, 27.4, 2], [14.7, 34.7, 6], [15.0, 33.1, 2], [15.6, 26.9, 4], [15.6, 28.6, 2], [16.0, 24.1, 2], [18.3, 30.7, 3], [18.6, 31.3, 1], [19.6, 32.9, 4], [20.2, 35.0, 4], [24.4, 39.3, 4], [26.0, 41.0, 4], [27.6, 37.9, 4], [31.4, 40.3, 2], [32.0, 37.5, 2], [47.2, 49.6, 3], [50.7, 49.1, 3], [78.8, 32.8, 1], [81.4, 32.4, 1], [305.6, 435.9, 24]], "BEB_cross_section_Å²": {"8 eV": 0.427, "10 eV": 1.78, "12 eV": 3.84, "15 eV": 6.96, "20 eV": 13.6, "30 eV": 23.3, "50 eV": 31.2, "70 eV": 32.8, "100 eV": 31.8, "200 eV": 25.0, "500 eV": 14.6, "1000 eV": 8.86}, "its_peak": {"eV": 72, "Å²": 32.8}, "BEB_rate_coefficient_for_Maxwellian_electrons_m³_per_s": {"kT = 2 eV": {"value": 2.3e-15, "with_the_methods'_highest_and_lowest_ionisation_energies": [2.2e-15, 2.3e-15]}, "kT = 3 eV": {"value": 1.2e-14, "with_the_methods'_highest_and_lowest_ionisation_energies": [1.2e-14, 1.2e-14]}, "kT = 5 eV": {"value": 5.7e-14, "with_the_methods'_highest_and_lowest_ionisation_energies": [5.7e-14, 5.8e-14]}, "kT = 10 eV": {"value": 2.5e-13, "with_the_methods'_highest_and_lowest_ionisation_energies": [2.5e-13, 2.5e-13]}}, "on_G₀W₀'s_levels": {"G₀W₀_levels_[binding_eV,kinetic_eV,electrons,make-up]": [[5.6, 43.7, 1, "79% Mo 4d"], [6.4, 45.5, 1, "83% Mo 4d"], [6.7, 48.2, 1, "85% Mo 4d"], [6.8, 47.4, 1, "81% Mo 4d"], [8.2, 32.5, 2, "92% C 2p"], [8.4, 31.0, 2, "97% C 2p"], [9.3, 36.1, 1, "70% C 2p, 23% Mo 4d"], [9.5, 36.0, 2, "70% C 2p, 24% Mo 4d"], [9.7, 35.9, 1, "71% C 2p, 25% Mo 4d"], [11.9, 30.5, 2, "86% C 2p"], [12.3, 36.1, 4, "72% C 2p, 26% H 1s"], [12.6, 38.8, 4, "86% C 2p"], [13.1, 34.4, 2, "76% C 2p, 20% H 1s"], [13.2, 29.5, 2, "74% C 2p"], [13.4, 35.2, 4, "72% C 2p, 23% H 1s"], [13.6, 33.7, 2, "66% C 2p, 27% H 1s"], [14.5, 26.6, 6, "69% C 2p, 25% H 1s"], [14.5, 29.2, 2, "61% C 2p, 33% H 1s"], [16.5, 32.6, 4, "60% C 2p, 21% H 1s"], [17.4, 32.4, 4, "51% C 2p, 25% H 1s"], [17.8, 35.7, 4, "51% C 2p, 24% C 2s"], [21.2, 40.3, 4, "46% C 2s, 29% C 2p"], [22.2, 41.8, 4, "54% C 2s, 30% C 2p"], [23.7, 38.6, 4, "56% C 2s, 23% C 2p"], [26.6, 39.5, 4, "63% C 2s, 22% C 2p"], [42.8, 50.2, 2, "98% Mo 4p", "DFT's"], [44.1, 49.3, 3, "97% Mo 4p", "DFT's"], [45.3, 48.7, 1, "94% Mo 4p", "DFT's"], [70.9, 33.0, 2, "95% Mo 4s", "DFT's"], [279.6, 435.4, 24, "99% C 1s", "DFT's"]], "BEB_cross_section_Å²": {"8 eV": 1.06, "10 eV": 3.08, "12 eV": 5.41, "15 eV": 9.88, "20 eV": 18.0, "30 eV": 29.0, "50 eV": 37.3, "70 eV": 38.6, "100 eV": 36.9, "200 eV": 28.7, "500 eV": 16.6, "1000 eV": 10.0}, "its_peak": {"eV": 68, "Å²": 38.6}, "BEB_rate_coefficient_for_Maxwellian_electrons_m³_per_s": {"kT = 2 eV": 3.7e-15, "kT = 3 eV": 1.7e-14, "kT = 5 eV": 7.8e-14, "kT = 10 eV": 3.2e-13}, "agreement": "Its first level, at 5.60 eV, is 4% below ωB97M-V's vertical ionisation energy. Its peak is 18% above that on Hartree–Fock's levels, and its rate at kT = 3 eV is 48% above theirs."}, "in_ωB97M-V": {"dipole_moment_D": 0.94, "mean_polarisability_Å³": 24.3}, "atoms_in_ωB97X-D3(BJ)_Å": "Mo 0.000 0.000 0.000; C -1.665 -0.525 1.490; C -1.723 -1.514 0.468; C -2.890 -1.786 -0.439; C -0.476 -2.201 0.462; C 0.361 -1.646 1.485; C -0.383 -0.597 2.129; H -2.471 0.164 1.744; H -3.563 -2.539 0.004; H -3.477 -0.871 -0.614; H -2.553 -2.168 -1.415; H -0.212 -3.019 -0.210; H 1.352 -2.000 1.765; H -0.060 -0.011 2.988; C -0.091 2.093 -0.932; C -0.087 1.177 -2.023; C -1.168 1.021 -3.055; C 1.127 0.437 -1.959; C 1.887 0.892 -0.832; C 1.126 1.930 -0.189; H -0.885 2.807 -0.714; H -2.157 1.256 -2.632; H -1.197 -0.007 -3.446; H -0.995 1.701 -3.906; H 1.424 -0.345 -2.659; H 2.886 0.559 -0.555; H 1.444 2.530 0.662", "run_times": ["ωB97X-D3(BJ) relaxations of a neutral species, with its vibrations, and its single points in four functionals and with spin–orbit coupling, and its ions at that structure, its Hartree–Fock orbitals and its dipole in small fields, in PySCF (27 atoms): 5,821 s on 16 vCPUs (AMD EPYC).", "ωB97X-D3(BJ) single points of a neutral and its cation, with the neutral's Hartree–Fock orbitals and G0W0 levels, in PySCF (27 atoms): 784 s on 16 vCPUs (AMD EPYC)."]}